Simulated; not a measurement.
{"property": "hyperfine couplings of a paramagnetic defect, as ESR and ENDOR would see them", "host": "zircon, ZrSiO₄", "formula": "ZrSiO4", "defect": "N on a site of O", "symbol": "N_O", "charge": 2, "spin_S": "1/2", "method": "Every coupling is calculated by DFT, and not measured, in the plane-wave PAW program VASP 6.6.1 (a patched build), with the tensors as in Szász, Hornos, Marsman and Gali (Phys. Rev. B 88, 075202). Each is under its method's name: the screened hybrid HSE06; DD-PBE0, an unscreened hybrid with a share of 1/ε∞ = 0.257 of exact exchange (with ε∞ from r²SCAN in our DFT code); the meta-GGA r²SCAN; or the GGA PBEsol. With less exact exchange a trapped carrier tends to spread further. The cell has 180 sites, on r²SCAN's lattice from our DFT code, with the Γ point alone, a cutoff of 400 eV and the PAW files N, O, Si_GW and Zr_sv_GW. The starting structure and the spin came from an earlier search over sites, shapes and spins, in r²SCAN and HSE06 in our DFT code. HSE06 relaxed it at that spin, aiming at forces under 0.05 eV/Å. Each method was then made self-consistent at that one structure and spin, from HSE06's orbitals. The contact term includes VASP's perturbative term for the core's polarisation at N and O, which VASP finds with a GGA's potential in every method. It leaves out the frozen core's polarisation at Si and Zr. The calculation is scalar-relativistic, with no spin–orbit coupling, and so has no g shift and no orbital term. It has no vibrations either. Nuclear spins, moments and abundances are from EasySpin's table, after Stone (IAEA INDC(NDS)-0658 and 0650).", "lab_check": "For nuclei other than transition-metal guests' own, the method passed its check against 73 measured couplings of 45 centres: HSE06's median error in a coupling's size was 7%, with 65 within 30%. DD-PBE0's was 7%, r²SCAN's 10% and PBEsol's 19%. HSE06's median error in 16 measured quadrupole couplings' sizes was 8%, and 58 of 71 centres had the point group of their source's model. Signs weren't checked, and many of the measured values were read from abstracts or from others' tables. Another 8 measured centres have no finished calculation.", "known_error": "In tests in HSE06 on a few centres, the largest coupling of the atom with the most spin changed by up to 7% in a cell twice as large (5 centres, in SiC, AlN, Si₃N₄ and HfO₂), by up to 3% with a higher cutoff and finer grids (9 centres), and by under 1% when relaxed further (10). In the first two of those tests, weaker couplings changed by up to 11% and 6%. All of those were at the Γ point. For five more centres in smaller cells of InGaZnO₄, In₂O₃ and ZnO, three of them at a mean-value point, the higher cutoff and finer grids changed none by over 4%. In narrower gaps the spin reaches further, and the errors are larger: for Se⁺ in Si, in PBEsol, 512 sites on a mesh changed the nearest Si's coupling by about 20%, and a weaker one by over a factor of two. Each PAW file was tested on a few small radicals or free ions, against all-electron X2C in PySCF in the same functional, with the coupling's operator by our own code. Each isotope below has VASP's error in a for the worst test with s-like spin, and for the worst with pure p or d spin, whose a comes from polarisation alone, where there was such a test. Those errors are percentages of the all-electron HSE06 value, and a positive one lies on the side away from zero. With p or d spin, much of r²SCAN's and PBEsol's difference from HSE06 in a is this error in the core's treatment, so b and the atoms' spins compare the functionals more fairly. The field gradients weren't tested in that way. Quadrupole couplings of B, Zn, Ga, Ge and In may be somewhat off. Searching 61 defects again, with three times the random moves, found a lower state at 7 of their 183 stable charges (4%).", "definitions": "Couplings are for H = S·A·I, with the state's whole spin S, and include the sign of the isotope's magnetic moment. The isotropic part a is the contact term. The axial part b is half of the dipolar principal value of largest size, so an axial tensor has a + 2b along its axis and a − b across it. At g = 2, 28.0 MHz splits a line by 1 mT. Vzz is the electric field gradient's principal value of largest size, and η is |Vxx − Vyy|/|Vzz|. In the methods other than HSE06, b and Vzz are from the principal values whose axes lie nearest to HSE06's. An atom's spin is the net spin, in electrons, of all the space that is nearer to it than to any other atom, so a vacancy's is shared among its neighbours. The parts by angular momentum are those within its PAW sphere, which misses much of a diffuse orbital and can take in some of a neighbour's. Places are in Å from the defect's middle. They and the axes are in the Cartesian frame of the primitive cell below. A small v is a vacancy.", "notes": ["The search met a lower state, at this charge or another, in which the host had rearranged further or another defect had formed. That state wasn't taken as a start.", "A small a of Zr is rough, and wasn't used in finding the point group. The couplings were calculated with VASP's fine grid doubled. "], "structure_in_HSE06": {"in_words": "One N lies 0.90 Å from a 3-fold site of O, with 1 O at 1.40 Å, 1 Si at 1.83 Å and 1 Zr at 2.21 Å.", "atoms_as_element_x_y_z_spin": ["N 0.00 0.00 0.00 0.80", "O 0.60 -0.96 0.83 0.07", "Si -0.32 1.70 0.61 0.00", "Zr -0.51 -1.79 -1.19 -0.01", "O -1.69 -1.65 0.83 0.05", "Si -0.61 -1.49 2.01 0.01", "O 0.86 1.86 1.66 0.01", "O 1.66 -1.64 -1.41 0.01", "O -0.38 2.62 -0.69 0.01", "O -1.61 1.68 1.55 0.02", "O 2.88 0.50 0.03 0.01", "O -0.43 -0.38 -2.91 0.00"]}, "spin_on_all_atoms_by_element": {"HSE06": {"N": 0.8, "O": 0.19, "Si": 0.01, "Zr": 0.0}, "DD-PBE0": {"N": 0.81, "O": 0.19, "Si": 0.01, "Zr": 0.0}, "r²SCAN": {"N": 0.78, "O": 0.22, "Si": 0.01, "Zr": -0.01}, "PBEsol": {"N": 0.7, "O": 0.29, "Si": 0.01, "Zr": 0.0}}, "isotopes": {"¹⁴N": {"I": "1", "γ/2π_MHz/T": 3.078, "Q_barn": 0.02044, "natural_abundance_percent": 99.632, "tests_on_radicals": {"with s-like spin": {"all_electron_a_in_HSE06_MHz": 127, "VASP's_error_percent": {"HSE06": 2, "r²SCAN": 13, "PBEsol": 5}}, "with pure p spin": {"all_electron_a_in_HSE06_MHz": 26.2, "VASP's_error_percent": {"HSE06": 6, "r²SCAN": 67, "PBEsol": 22}}, "VASP's_error_in_b_in_HSE06_percent": 3}}, "¹⁷O": {"I": "5/2", "γ/2π_MHz/T": -5.774, "Q_barn": -0.0256, "natural_abundance_percent": 0.038, "tests_on_radicals": {"with s-like spin": {"all_electron_a_in_HSE06_MHz": -275, "VASP's_error_percent": {"HSE06": 3, "r²SCAN": 15, "PBEsol": 6}}, "with pure p spin": {"all_electron_a_in_HSE06_MHz": -58.8, "VASP's_error_percent": {"HSE06": 5, "r²SCAN": 69, "PBEsol": 19}}, "VASP's_error_in_b_in_HSE06_percent": 2}}, "²⁹Si": {"I": "1/2", "γ/2π_MHz/T": -8.465, "natural_abundance_percent": 4.6832, "tests_on_radicals": {"with s-like spin": {"all_electron_a_in_HSE06_MHz": -416, "VASP's_error_percent": {"HSE06": 1, "r²SCAN": -5, "PBEsol": 2}}, "with pure p spin": {"all_electron_a_in_HSE06_MHz": -145, "VASP's_error_percent": {"HSE06": 3, "r²SCAN": -15, "PBEsol": 8}}, "VASP's_error_in_b_in_HSE06_percent": -1}}, "⁹¹Zr": {"I": "5/2", "γ/2π_MHz/T": -3.975, "Q_barn": -0.176, "natural_abundance_percent": 11.22, "tests_on_radicals": {"with pure d spin": {"all_electron_a_in_HSE06_MHz": 241, "VASP's_error_percent": {"HSE06": 16, "r²SCAN": 58}}, "with s-like spin": {"all_electron_a_in_HSE06_MHz": -255, "VASP's_error_percent": {"HSE06": -12, "r²SCAN": -9, "PBEsol": -10}}, "VASP's_error_in_b_in_HSE06_percent": 0}}}, "about_the_shells": "No symmetry was imposed on the runs. The approximate point group has those of the crystal's operations that keep the nearby atoms within 0.07 Å (0.2 Å in a flexible network, if its bonds match), and the main spins and their couplings within 15%, in HSE06 or on a mesh if one was run. Spins and tensors are averaged over it, since the supercell and its k-point often have less symmetry than the defect. Where they split like nuclei by more than that, the group found is too low. A shell is the nuclei of one element that lie about as far from the defect's middle and whose principal values match within about 5% of the largest, by symmetry or by chance. Its values are their mean, and its place, neighbours and axis are those of one of them. Only the defect's own atoms, those with the most spin and the most strongly coupled are given, and none that lies nearly as close to the defect's image in the next cell. The values are for one frozen structure, whose spin can be gathered on fewer atoms than ESR finds. A real centre that hops or tunnels between like distortions shows their average, and one on another of the host's sites may differ.", "approximate_point_group": "C1", "shells": [{"nucleus": "¹⁴N", "count": 1, "role": "the defect's own and the one with the most spin in HSE06", "place_Å": "0.00 0.00 0.00", "neighbours": "1 O at 1.40 Å, 1 Si at 1.83 Å and 1 Zr at 2.21 Å", "spin_on_each_atom": {"HSE06": 0.802, "DD-PBE0": 0.805, "r²SCAN": 0.777, "PBEsol": 0.696}, "spin_in_its_sphere_in_HSE06": {"s": 0.024, "p": 0.548}, "isotropic_a_MHz": {"HSE06": 38.9, "DD-PBE0": 39.0, "r²SCAN": 63.7, "PBEsol": 24.3}, "core's_part_of_a_in_HSE06_MHz": -42.3, "axial_b_MHz": {"HSE06": 42.3, "DD-PBE0": 42.5, "r²SCAN": 42.1, "PBEsol": 36.4}, "principal_values_in_HSE06_MHz": [123, -4.22, -2.65], "axis_of_b_in_HSE06": "0.90 0.25 -0.36", "quadrupole_coupling_eQVzz/h_MHz": {"HSE06": -6.53, "DD-PBE0": -6.56, "r²SCAN": -6.47, "PBEsol": -5.84}, "η_in_HSE06": 0.62}, {"nucleus": "¹⁷O", "count": 1, "place_Å": "0.60 -0.96 0.83", "from_the_nearest_atom_with_the_most_spin_Å": 1.4, "neighbours": "1 N at 1.40 Å, 1 Si at 1.78 Å and 2 Zr at 2.45 to 2.53 Å", "spin_on_each_atom": {"HSE06": 0.074, "DD-PBE0": 0.073, "r²SCAN": 0.075, "PBEsol": 0.083}, "spin_in_its_sphere_in_HSE06": {"s": 0.002, "p": 0.049}, "isotropic_a_MHz": {"HSE06": -17.0, "DD-PBE0": -16.9, "r²SCAN": -26.2, "PBEsol": -13.6}, "core's_part_of_a_in_HSE06_MHz": 9.24, "axial_b_MHz": {"HSE06": -15.3, "DD-PBE0": -15.2, "r²SCAN": -14.5, "PBEsol": -15.3}, "principal_values_in_HSE06_MHz": [-47.5, -3.98, 0.59], "axis_of_b_in_HSE06": "0.94 0.21 -0.26", "quadrupole_coupling_eQVzz/h_MHz": {"HSE06": -12.8, "DD-PBE0": -12.8, "r²SCAN": -12.8, "PBEsol": -11.8}, "η_in_HSE06": 0.56}, {"nucleus": "²⁹Si", "count": 1, "place_Å": "-0.61 -1.49 2.01", "from_the_nearest_atom_with_the_most_spin_Å": 2.58, "neighbours": "4 O at 1.60 to 1.78 Å", "spin_on_each_atom": {"HSE06": 0.011, "DD-PBE0": 0.011, "r²SCAN": 0.011, "PBEsol": 0.012}, "spin_in_its_sphere_in_HSE06": {"s": 0.003, "p": 0.008, "d": 0.003}, "isotropic_a_MHz": {"HSE06": -24.2, "DD-PBE0": -24.4, "r²SCAN": -26.2, "PBEsol": -24.3}, "axial_b_MHz": {"HSE06": -3.56, "DD-PBE0": -3.56, "r²SCAN": -3.54, "PBEsol": -3.58}, "principal_values_in_HSE06_MHz": [-31.3, -21.1, -20.2], "axis_of_b_in_HSE06": "-0.66 -0.32 0.68"}, {"nucleus": "²⁹Si", "count": 1, "place_Å": "-0.32 1.70 0.61", "from_the_nearest_atom_with_the_most_spin_Å": 1.83, "neighbours": "3 O at 1.59 to 1.60 Å and 1 N at 1.83 Å", "spin_on_each_atom": {"HSE06": 0.0, "DD-PBE0": 0.0, "r²SCAN": -0.003, "PBEsol": 0.001}, "spin_in_its_sphere_in_HSE06": {"s": -0.003, "p": -0.007, "d": 0.002}, "isotropic_a_MHz": {"HSE06": 22.3, "DD-PBE0": 22.4, "r²SCAN": 23.7, "PBEsol": 19.4}, "axial_b_MHz": {"HSE06": 0.12, "DD-PBE0": 0.12, "r²SCAN": 0.26, "PBEsol": 0.14}, "principal_values_in_HSE06_MHz": [22.5, 22.2, 22.1], "axis_of_b_in_HSE06": "0.60 0.78 0.16"}, {"nucleus": "¹⁷O", "count": 1, "place_Å": "-1.69 -1.65 0.83", "from_the_nearest_atom_with_the_most_spin_Å": 2.5, "neighbours": "1 Si at 1.60 Å and 2 Zr at 2.15 to 2.35 Å", "spin_on_each_atom": {"HSE06": 0.046, "DD-PBE0": 0.045, "r²SCAN": 0.053, "PBEsol": 0.069}, "spin_in_its_sphere_in_HSE06": {"s": 0.001, "p": 0.04}, "isotropic_a_MHz": {"HSE06": -5.88, "DD-PBE0": -5.85, "r²SCAN": -9.01, "PBEsol": -3.95}, "core's_part_of_a_in_HSE06_MHz": 6.75, "axial_b_MHz": {"HSE06": -8.28, "DD-PBE0": -8.17, "r²SCAN": -9.43, "PBEsol": -11.2}, "principal_values_in_HSE06_MHz": [-22.4, 2.57, 2.23], "axis_of_b_in_HSE06": "0.05 0.89 -0.45", "quadrupole_coupling_eQVzz/h_MHz": {"HSE06": -2.95, "DD-PBE0": -2.96, "r²SCAN": -2.76, "PBEsol": -2.62}, "η_in_HSE06": 0.73}, {"nucleus": "¹⁷O", "count": 1, "place_Å": "-1.61 1.68 1.55", "from_the_nearest_atom_with_the_most_spin_Å": 2.8, "neighbours": "1 Si at 1.60 Å and 2 Zr at 2.16 to 2.32 Å", "spin_on_each_atom": {"HSE06": 0.024, "DD-PBE0": 0.024, "r²SCAN": 0.03, "PBEsol": 0.039}, "spin_in_its_sphere_in_HSE06": {"s": 0.001, "p": 0.022}, "isotropic_a_MHz": {"HSE06": -3.72, "DD-PBE0": -3.72, "r²SCAN": -4.99, "PBEsol": -2.77}, "core's_part_of_a_in_HSE06_MHz": 3.62, "axial_b_MHz": {"HSE06": -4.6, "DD-PBE0": -4.54, "r²SCAN": -5.56, "PBEsol": -6.49}, "principal_values_in_HSE06_MHz": [-12.9, 0.94, 0.82], "axis_of_b_in_HSE06": "-0.25 0.86 0.45", "quadrupole_coupling_eQVzz/h_MHz": {"HSE06": -2.75, "DD-PBE0": -2.75, "r²SCAN": -2.51, "PBEsol": -2.3}, "η_in_HSE06": 0.79}, {"nucleus": "⁹¹Zr", "count": 1, "place_Å": "-0.51 -1.79 -1.19", "from_the_nearest_atom_with_the_most_spin_Å": 2.21, "neighbours": "7 O at 2.02 to 2.45 Å and 1 N at 2.21 Å", "spin_on_each_atom": {"HSE06": -0.008, "DD-PBE0": -0.008, "r²SCAN": -0.009, "PBEsol": -0.007}, "spin_in_its_sphere_in_HSE06": {"s": -0.002, "d": -0.007}, "isotropic_a_MHz": {"HSE06": 6.59, "DD-PBE0": 6.48, "r²SCAN": 6.88, "PBEsol": 5.22}, "axial_b_MHz": {"HSE06": -0.71, "DD-PBE0": -0.71, "r²SCAN": -0.73, "PBEsol": -0.79}, "principal_values_in_HSE06_MHz": [7.84, 6.78, 5.17], "axis_of_b_in_HSE06": "0.71 -0.54 -0.45", "quadrupole_coupling_eQVzz/h_MHz": {"HSE06": -28.4, "DD-PBE0": -28.5, "r²SCAN": -28.2, "PBEsol": -28.7}, "η_in_HSE06": 0.89}, {"nucleus": "⁹¹Zr", "count": 1, "place_Å": "3.02 -1.58 0.44", "from_the_nearest_atom_with_the_most_spin_Å": 3.43, "neighbours": "8 O at 2.04 to 2.53 Å", "spin_on_each_atom": {"HSE06": 0.005, "DD-PBE0": 0.005, "r²SCAN": 0.005, "PBEsol": 0.006}, "spin_in_its_sphere_in_HSE06": {"s": 0.001, "p": 0.001, "d": 0.002}, "isotropic_a_MHz": {"HSE06": -3.57, "DD-PBE0": -3.51, "r²SCAN": -3.4, "PBEsol": -3.4}, "axial_b_MHz": {"HSE06": -1.13, "DD-PBE0": -1.13, "r²SCAN": -1.19, "PBEsol": -1.32}, "principal_values_in_HSE06_MHz": [-5.83, -2.48, -2.41], "axis_of_b_in_HSE06": "0.98 -0.18 -0.09", "quadrupole_coupling_eQVzz/h_MHz": {"HSE06": -44.7, "DD-PBE0": -44.8, "r²SCAN": -44.1, "PBEsol": -43.4}, "η_in_HSE06": 0.4}], "agreement_between_methods": {"about": "Each is against HSE06. The overlap is 1 − Σ|s − s′|/Σ(|s| + |s′|) over all atoms, and is 1 where their spins are the same. The counts and the mean are over the shells above that have a principal value of 5 MHz or more in HSE06, and the mean is of the changes' sizes, in the principal value whose axis lies nearest to that of HSE06's largest. DD-PBE0 has nearly HSE06's share of exact exchange in this host, so their agreement is little test.", "DD-PBE0": {"overlap_of_the_atoms'_spins": 1.0, "shells_with_the_same_sign_of_a": "8 of 8", "same_strongest_shell": true, "mean_change_in_the_largest_principal_value_percent": 1}, "r²SCAN": {"overlap_of_the_atoms'_spins": 0.97, "shells_with_the_same_sign_of_a": "8 of 8", "same_strongest_shell": true, "mean_change_in_the_largest_principal_value_percent": 13}, "PBEsol": {"overlap_of_the_atoms'_spins": 0.9, "shells_with_the_same_sign_of_a": "8 of 8", "same_strongest_shell": true, "mean_change_in_the_largest_principal_value_percent": 13}}, "host_crystal": {"space_group": "I4_1/amd", "primitive_cell_Å": ["3.3114 3.3114 2.9940", "-3.3114 -3.3114 2.9940", "3.3114 -3.3114 -2.9940"], "supercell_matrix": [[-3, -2, -2], [2, 0, -1], [0, -1, 2]], "nearest_image_Å": 13.8}, "run_times": ["a rough start in PBEsol or PBEsol+U, an HSE06 relaxation, and the couplings in HSE06 and then in the three other methods, in VASP (180 atoms): 21,467 s on 16 vCPUs (AMD EPYC)."]}